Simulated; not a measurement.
{"formula": "Mg2RhPt", "space_group": "Fm-3m", "property": "surface energy and work function", "of": {"face": "(1 1 1)", "termination": "half a plane of Rh, with Mg at 0.90 Å beneath it as cut"}, "method": {"name": "r²SCAN on a slab", "program": "dft", "known_error": "In our r²SCAN tests, work functions were 0.2 eV too low on average and up to 0.7 (37 faces of 16 crystals), and five elements' mean surface energies within 21% of measurement; compounds' are untested."}, "notes": ["The surface stress is rough: in our test on one face of a metal, it went from 0.8 to 1.9 N/m with the mesh and the thickness.", "The cut leaves half of one plane on each side, and a face that ends in a whole plane can have very different values.", "The cut breaks 24.0 Mg–Rh (2.69 Å), 18.0 Mg–Mg (3.11 Å), 18.0 Rh–Pt (3.11 Å) and 12.0 Mg–Pt (2.69 Å) bonds per nm², for the two new faces together.", "The slab is bare and stoichiometric. A learned potential (PET-OMat) chose its cut and starting positions, from which r²SCAN relaxed it. A reconstruction may have been missed, and no other thickness was tried.", "The values leave out spin–orbit coupling."], "structure": {"cell": {"a": 6.21}, "sites": [["Mg", "8c", 0.25, 0.25, 0.25], ["Rh", "4a", 0, 0, 0], ["Pt", "4b", 0.5, 0.5, 0.5]], "relaxed_in": "r²SCAN", "starting_structure": "a calculated one from the Open Quantum Materials Database", "slab": {"atoms": 32, "thickness_A": 14.3, "surface_cell": {"a": 4.39, "b": 7.61, "gamma": 90.0}}}, "values": {"surface_energy_J_per_m2": 1.99, "work_function_eV": 4.11, "tensile_surface_stress_averaged_over_directions_N_per_m": 1.2, "outer_atoms_move_out_from_slab_middle_A": {"Rh": -0.31}}, "ground_state": {"method": "r²SCAN", "program": "dft", "energy_above_hull_meV_per_atom": 0, "magnetic_order": "none"}, "notes_on_the_results": {"notes": ["Another cut of this face gives 2.08 J/m², as the mean of its two sides.", "Another cut of this face gives 2.0 J/m²."]}, "run_times": {"this_property": ["The learned potential PET-OMat, first guess at the structure, which DFT may not use (4 atoms): 10 s on 4 vCPUs (AMD EPYC).", "The learned potential PET-OMat, screening and relaxations of candidate slabs, 3 runs (at most 112 atoms): from 24 s (1 face) to 55 s (8 faces) on 16 vCPUs, summing to 1.7 min.", "r²SCAN relaxation in a fixed cell, 6 runs (cell with vacuum): from 21 s (20 atoms, 81 k-points, 4 steps) to 63 s (40 atoms, 36 k-points, 4 steps) on 16 vCPUs (Intel Xeon), summing to 3.8 min.", "r²SCAN single point, 6 runs: from 22 s (8 atoms, 1,976 k-points) to 97 s (40 atoms, 81 k-points, cell with vacuum) on 16 vCPUs, summing to 5.8 min.", "r²SCAN single point, 5 runs: from 45 s (4 atoms, 3,211 k-points) to 87 s (4 atoms, 3,510 k-points) on 4 vCPUs (Intel Xeon), summing to 5.4 min.", "Together these used 3.4 vCPU-hours.", "These runs were for 6 cuts of its faces together."]}}